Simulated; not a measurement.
{"formula": "BaGeSe2", "space_group": "Pmc2_1", "property": "phonon spectrum", "method": {"name": "harmonic phonons by finite displacements in r²SCAN+rVV10", "program": "The DFT code for the forces and phonopy 4.13 for the interpolation, with our own scripts for the force constants and sums", "known_error": "In our tests of r²SCAN on insulators without moments, the highest optical frequency at Γ, without any longitudinal shift, was typically 1.3% from the measured one (91 crystals) and the entropy at 298 K 1.2% (62), with nine in ten within about 6 and 4%, but one soft polar mode was 30% too low."}, "notes": ["The force constants are from frozen waves at 8 distinct wavevectors, on a superlattice that is at least 8 Å across.", "The LO–TO splitting is from Born charges and ε∞ found by perturbation theory with r²SCAN.", "The optical frequencies at Γ are without the shift of the longitudinal modes.", "On a superlattice under 10 Å across the displacements may be off by 5% or more, since it has few of the long waves on which they rest.", "The sums over the modes are given whether or not the crystal survives to each temperature, and leave out anharmonicity and thermal expansion.", "An instability between the calculated wavevectors could be missed, as could a weak one to a uniform strain.", "The Debye temperature is that of a Debye spectrum with the same mean frequency, and can lie far from the usual one, which rests on the sound waves.", "The dispersion's lines are in the reciprocal axes of the conventional cell, and run from Γ up to the wave that doubles the primitive cell. A point with * is interpolated, which is least sure for the lowest branches, and can make a real mode imaginary. At ζ = 0 the longitudinal modes have their shift for that direction. On a superlattice under 10 Å across, a low mode with * can be off by half or more, as one was in our test of HfVGe.", "Wavevectors q are in the reciprocal axes of the conventional cell."], "caution": "The crystal's structure or ground state is in some doubt; see the notes after the results.", "values": {"has_imaginary_modes": false, "highest_frequency_cm-1": 271, "optical_frequencies_at_gamma_cm-1": [46, 49, 55, 59, 70, 72, 87, 97, 100, 101, 104, 129, 130, 142, 143, 150, 154, 172, 174, 254, 269], "highest_longitudinal_frequency_at_gamma_cm-1": 271, "frequencies_at_zone_boundary_cm-1": {"q = (0, 0, 1/2)": [27, 27, 29, 29, 51, 51, 66, 66, 69, 69, 99, 99, 112, 112, 135, 135, 143, 143, 153, 153, 174, 174, 268, 268], "q = (0, 1/2, 0)": [41, 54, 60, 61, 65, 74, 79, 88, 89, 95, 108, 115, 118, 121, 126, 126, 128, 134, 154, 155, 182, 186, 247, 252], "q = (0, 1/2, 1/2)": [51, 51, 57, 57, 65, 65, 89, 89, 92, 92, 109, 109, 119, 119, 128, 128, 131, 131, 154, 154, 184, 184, 250, 250], "q = (1/2, 0, 0)": [58, 61, 65, 70, 80, 84, 89, 92, 93, 96, 118, 119, 122, 127, 134, 136, 139, 145, 149, 155, 172, 174, 245, 253], "q = (1/2, 0, 1/2)": [58, 58, 67, 67, 82, 82, 90, 90, 96, 96, 120, 120, 123, 123, 135, 135, 147, 147, 147, 147, 173, 173, 249, 249], "q = (1/2, 1/2, 0)": [59, 64, 64, 65, 69, 70, 75, 76, 91, 94, 94, 101, 121, 129, 133, 133, 142, 144, 152, 154, 162, 162, 249, 254], "q = (1/2, 1/2, 1/2)": [62, 62, 64, 64, 70, 70, 76, 76, 92, 92, 98, 98, 126, 126, 133, 133, 141, 141, 158, 158, 158, 158, 252, 252]}, "dispersion_cm-1": {"(ζ, 0, 0)": {"ζ = 0": [0, 0, 0, 46, 49, 55, 59, 72, 73, 87, 97, 100, 104, 129, 130, 134, 143, 150, 154, 172, 174, 182, 254, 269], "ζ = 1/8*": [12, 21, 34, 52, 55, 58, 62, 67, 78, 86, 94, 100, 123, 128, 131, 136, 145, 152, 153, 169, 170, 181, 252, 266], "ζ = 1/4*": [23, 42, 52, 56, 69, 72, 75, 79, 86, 90, 103, 105, 119, 128, 137, 139, 146, 149, 157, 162, 167, 179, 249, 260], "ζ = 3/8*": [43, 56, 63, 71, 72, 82, 86, 89, 90, 97, 112, 115, 124, 127, 135, 135, 143, 146, 152, 156, 172, 175, 246, 254], "ζ = 1/2": [58, 61, 65, 70, 80, 84, 89, 92, 93, 96, 118, 119, 122, 127, 134, 136, 139, 145, 149, 155, 172, 174, 245, 253]}, "(0, ζ, 0)": {"ζ = 0": [0, 0, 0, 46, 49, 55, 59, 70, 73, 89, 97, 100, 101, 104, 129, 132, 142, 143, 154, 156, 172, 190, 254, 271], "ζ = 1/8*": [19, 22, 31, 52, 53, 56, 59, 71, 74, 90, 100, 101, 103, 104, 127, 130, 140, 142, 155, 157, 174, 189, 253, 268], "ζ = 1/4*": [35, 40, 51, 53, 58, 64, 67, 76, 81, 96, 99, 103, 109, 112, 125, 130, 135, 137, 155, 159, 178, 188, 250, 261], "ζ = 3/8*": [42, 51, 56, 59, 60, 73, 81, 82, 85, 96, 104, 113, 116, 120, 122, 129, 132, 133, 154, 158, 181, 186, 248, 255], "ζ = 1/2": [41, 54, 60, 61, 65, 74, 79, 88, 89, 95, 108, 115, 118, 121, 126, 126, 128, 134, 154, 155, 182, 186, 247, 252]}, "(0, 0, ζ)": {"ζ = 0": [0, 0, 0, 46, 49, 56, 59, 70, 72, 87, 97, 101, 104, 112, 130, 141, 142, 143, 150, 154, 174, 175, 268, 269], "ζ = 1/8*": [7, 8, 13, 45, 46, 58, 60, 69, 71, 83, 97, 101, 106, 112, 130, 141, 142, 143, 150, 154, 174, 175, 268, 269], "ζ = 1/4*": [14, 15, 26, 40, 41, 62, 62, 69, 69, 77, 98, 100, 108, 112, 131, 139, 142, 143, 151, 154, 174, 175, 268, 269], "ζ = 3/8*": [21, 23, 33, 36, 40, 62, 64, 66, 67, 72, 98, 100, 110, 112, 133, 138, 142, 143, 152, 153, 174, 174, 268, 268], "ζ = 1/2": [27, 27, 29, 29, 51, 51, 66, 66, 69, 69, 99, 99, 112, 112, 135, 135, 143, 143, 153, 153, 174, 174, 268, 268]}}, "density_of_states": {"bin_width_cm-1": 20, "percent_of_modes": [0, 3, 10, 17, 14, 9, 16, 16, 7, 1, 0, 0, 8, 1]}, "mean_frequency_cm-1": 119, "mean_frequency_by_element_cm-1": {"Ba": 93, "Ge": 136, "Se": 123}, "debye_temperature_of_the_mean_frequency_K": 228, "widest_gap_cm-1": 55, "branch_groups": [{"branches": 22, "range_cm-1": [0, 190], "kinetic_energy_percent": {"Se": 51, "Ba": 27, "Ge": 22}}, {"branches": 2, "range_cm-1": [245, 271], "kinetic_energy_percent": {"Ge": 56, "Se": 43}}], "zero_point_energy_meV_per_atom": 22.1, "vibrational_free_energy_meV_per_atom": {"50 K": 21, "100 K": 14, "200 K": -12, "298 K": -51, "600 K": -212, "1000 K": -487}, "vibrational_entropy_J_per_K_mol_atoms": {"50 K": 6.8, "100 K": 17.7, "200 K": 32.7, "298 K": 42.2, "600 K": 59.3, "1000 K": 72.0}, "isochoric_heat_capacity_J_per_K_mol_atoms": {"50 K": 11.6, "100 K": 19.4, "200 K": 23.2, "298 K": 24.1, "600 K": 24.7, "1000 K": 24.9}, "isochoric_specific_heat_at_298_K_J_per_g_K": 0.262, "mean_on_site_force_constant_N_per_m": {"Ba": 80, "Ge": 100, "Se": 83}, "rms_displacement_along_one_axis_at_298_K_Å": {"Ba": 0.106, "Ge": 0.125, "Se": 0.116}, "rms_displacement_along_one_axis_at_0_K_Å": {"Ba": 0.04, "Ge": 0.049, "Se": 0.047}, "rms_displacement_by_axis_at_298_K_Å": {"Ba": {"a": 0.099, "b": 0.102, "c": 0.118}, "Ge": {"a": 0.124, "b": 0.14, "c": 0.109}, "Se": {"a": 0.113, "b": 0.123, "c": 0.111}}}, "structure": {"cell": {"a": 4.284, "b": 4.554, "c": 11.793}, "sites": [["Ba", "2a", 0, 0.2101, 0], ["Ge", "2b", 0.5, 0.3822, 0.2296], ["Se", "2a", 0, 0.277, 0.716], ["Se", "2b", 0.5, 0.2936, 0.43]], "relaxed_in": "r²SCAN+rVV10", "starting_structure": "a calculated one from the Open Quantum Materials Database"}, "ground_state": {"method": "r²SCAN+rVV10", "program": "dft", "energy_above_hull_meV_per_atom": 82, "magnetic_order": "none"}, "notes_on_the_results": {"notes": ["The zone's boundary is listed only where a wave doubles the cell. The softest mode there has 42% of its kinetic energy on Se, 39% on Ba and 19% on Ge, and moves the atoms mostly along b.", "The remaining notes are on the crystal's structure and ground state.", "At its size, the gap in r²SCAN+rVV10 is typically 20 to 40% too narrow, by our tests, and can be under half the real one."]}, "run_times": {"this_property": ["r²SCAN+rVV10 single point (8 atoms, 128 k-points): 21 s on 4 vCPUs (AMD EPYC).", "r²SCAN+rVV10 single point, 64 runs: from 8 s (8 atoms, 128 k-points) to 22 s (16 atoms, 64 k-points) on 16 vCPUs (AMD EPYC), summing to 16 min.", "r²SCAN DFPT permittivity and Born charges with their ground state (8 atoms, 100 k-points, 400-point k-mesh for the density and further k-points of its own for the field's response): 80 s on 16 vCPUs (AMD EPYC).", "phonopy, phonon spectrum and thermal properties from given force constants (8 atoms): 2 s on 4 vCPUs (AMD EPYC).", "phonopy, phonon density of states from given force constants (8 atoms): 1 s on 4 vCPUs (AMD EPYC).", "phonopy, phonon dispersion from given force constants (8 atoms): 2 s on 4 vCPUs (AMD EPYC).", "Together these used 4.8 vCPU-hours."]}}